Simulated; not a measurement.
{"formula": "LiTaF6", "space_group": "R-3", "property": "point defect", "of": {"defect": "Hf on Ta's site"}, "method": {"name": "HSE06 supercell at one k-point, with the atoms held where r²SCAN left them after a search in PBEsol, and corrected for its size", "program": "VASP 6.6.1, with our DFT code for the band gap and the permittivities, and pydefect 0.10.1 for the correction", "known_error": "Only two deep acceptors' levels were checked, which were 0.06 and 0.13 eV deeper than measured; it binds localised holes less deeply than our study in r²SCAN, by up to 2 eV in the widest gaps."}, "notes": ["Charges from +3 to −1 were calculated, in a supercell of 64 atoms whose images lie 10.4 Å apart. There, at one mean-value k-point, away from Γ, VASP relaxed 18 defect structures with PBEsol, and then, with r²SCAN, the best at each charge that the defect held. A relaxation stops, often at its first step in the second functional, once it is predicted to gain under 4 meV more in the first or 8 meV in the second, and that gain is counted. One that runs out of steps may have up to 50 meV left. The size correction (after Kumagai and Oba) uses a static permittivity of 6.0 to 6.3 by axis.", "Where Hf has a partly filled d or f shell, its levels are less sure, since its structures and spins come from semilocal functionals, and a hybrid too can misplace such a shell.", "Only the nearest neighbours are listed, so longer bonds may be left out.", "Spin–orbit coupling is left out, though it is strong in the 5d shell of Hf, so any level or spin that involves that shell is less sure.", "The remaining notes are on the crystal's structure and ground state.", "The gap of a halide in r²SCAN is typically 25 to 35% too narrow, by our tests.", "With spin–orbit coupling a gap in r²SCAN is usually too narrow, so it needn't be nearer the real one than the gap without."], "caution": "Some of these results are doubtful; see the notes after them.", "values": {"host_band_gap_eV": 8.61, "stable_charges": [0, -1], "further_charges_may_be_stable": true, "transition_levels": [{"charges": "0/-1", "above_valence_band_eV": 1.94, "below_conduction_band_eV": 6.68}]}, "structure": {"cell": {"a": 5.205, "c": 13.618}, "sites": [["Li", "3a", 0, 0, 0], ["Ta", "3b", 0, 0, 0.5], ["F", "18f", 0.0088, 0.4023, 0.2475]], "relaxed_in": "r²SCAN", "starting_structure": "a calculated one from the Materials Project"}, "ground_state": {"method": "r²SCAN", "program": "our DFT code", "energy_above_hull_meV_per_atom": 0, "magnetic_order": "none"}, "notes_on_the_results": {"notes": ["VASP then ran HSE06 on three of the defect's structures and on the perfect cell, with the atoms held. Those are the states that were stable in r²SCAN or might become so, with any other spin that lay lowest in PBEsol but that neither of the two could hold, and the hybrid hasn't tested any other charge. The valence-band top is the perfect cell's highest level, moved by r²SCAN's step from its k-point to the true top, and the gap of 8.6 eV is HSE06's by our DFT code. These values leave out spin–orbit coupling, which narrows the ground state's gap by 0.15 eV.", "As the Fermi level rises through the gap, the defect's charge goes from 0 to −1. (0/−1) lies 1.94 eV above the valence-band top and 6.68 eV below the conduction-band bottom. No positive state was found to be stable in the gap (but no starting structure put a second hole into the first one's distortion).", "Counting from the valence-band top, the study from r²SCAN's energies, in the same gap, has (0/−1) at 3.99 eV. That study's energy at a charge of 0 isn't plain r²SCAN's, whose self-interaction tends to spread a carrier. The trapped hole's energy is taken from its orbital, as calculated in the same structure without that carrier.", "At a charge of −1, it has 6 F at 1.99 Å, where Ta had 6 F at 1.91 Å. At a charge of 0, with one unpaired electron and 87% of the atoms' spin on one F, it has 5 F at 1.90 to 1.96 Å, where Ta had 6 F at 1.91 Å (of which 1 F is now 2.40 Å away), and lies 0.4 Å off the site.", "In HSE06 some of the charge is in a band at a charge of +3, so that state is left out.", "With self-interaction taken out, the study in r²SCAN traps a hole 3.99 eV from the valence-band top, at a charge of 0. Methods can differ by half an eV or more on such a carrier, even on one structure.", "HSE06 often makes so wide a gap too narrow, by a few tenths of an eV or, in the widest, by over 2 eV, so levels may lie further from one edge or both than is given, and one just inside the true gap may be missed."]}, "run_times": {"this_property": ["Our DFT code, r²SCAN single point (8 atoms, 98 k-points): 5 s on 4 vCPUs (AMD EPYC).", "Our DFT code, HSE06 single point with band energies (8 atoms, 4×4×4 k-mesh, bands at 1 k-point): 12 s on 16 vCPUs (AMD EPYC).", "Our DFT code, r²SCAN single point with band energies (8 atoms, 6×6×6 k-mesh, bands at 4 k-points): 6 s on 4 vCPUs (AMD EPYC).", "Our DFT code, r²SCAN DFPT Γ-point phonons, permittivity and Born charges with their ground state (8 atoms, 98 k-points, further k-points of its own for the field's response): 13 s on 16 vCPUs (AMD EPYC).", "pydefect, finite-size charge corrections, 30 runs: 2 to 3 s each on 4 vCPUs, summing to 75 s.", "Its runs, timed or not, include those on the perfect crystal, and the semilocal search for the defect's structures."]}}